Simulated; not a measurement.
{"formula": "K4PbU3O12", "space_group": "Im-3m", "property": "orbital make-up of the electronic states", "method": {"name": "r²SCAN, with Löwdin's projections of the states", "program": "our DFT code", "known_error": "In our tests on 61 crystals, our DFT code and VASP agreed within 0.05 eV on a centre and 1 point on a share nine times in ten, but another choice of orbitals often changes a share by 10 to 60% of itself, and typically moves a centre by 0.1 eV, or by 0.3 for an early metal's d and 0.7 for a metal's p."}, "notes": ["Our DFT code projects the states on free atoms' orbitals, made orthogonal by Löwdin's method, and our own script averages over energy, so counts and shares are approximate.", "A shell's centre is the mean energy of the middle 80% of its filled states, over all its element's atoms, and its marks are the means around their 10% and 90% points. Its count includes its share of the bonds, so a formally empty shell has one too.", "What a shell has below the lowest energy that is counted, as in the 2s bands of N, O and F, is left out, so its count can be short.", "Energies are from the valence-band top, and states are counted down to −12 eV, or −17 for K 3p and Pb 6s. A shell may have gaps between its marks, so its centre is a mean and needn't be a level. Weight in a distant band can pull a mark far out, and the centre too.", "In reality the 5f states of U are much changed by spin–orbit coupling and by correlation, which are left out, so their figures are only a rough guide.", "The shares of the highest filled and the lowest empty state are means over any states that are degenerate with them. Those within 0.3 eV can differ, since a flatter band nearby can outweigh that state.", "The rest of the states lies in shells that aren't named, such as most elements' outer s, or in no orbital, as between the atoms. Most metals' empty p shells aren't projected on, so their neighbours' counts and shares take in part of that weight.", "The d shell of U is wide enough to take in part of the neighbours' states, so its weight in the filled states can be too high.", "These states are calculated without spin–orbit coupling, which would split Pb 6p.", "The remaining notes are on the crystal's structure and ground state.", "Where empty 5f levels set the gap, that in r²SCAN can be far narrower than a hybrid functional's, and we haven't tested it against measurement.", "With spin–orbit coupling a gap in r²SCAN is usually too narrow, so it needn't be nearer the real one than the gap without."], "structure": {"cell": {"a": 8.721}, "sites": [["K", "8c", 0.25, 0.25, 0.25], ["Pb", "2a", 0, 0, 0], ["U", "6b", 0, 0.5, 0.5], ["O", "12d", 0.25, 0, 0.5], ["O", "12e", 0.279, 0, 0]], "relaxed_in": "r²SCAN", "starting_structure": "a calculated one from the Alexandria database"}, "values": {"filled_shells": {"K 3p": {"electrons_per_atom": 6.0, "centre_eV": -12.62, "lower_mark_eV": -12.7, "upper_mark_eV": -12.6}, "Pb 6s": {"electrons_per_atom": 1.8, "centre_eV": -5.23, "lower_mark_eV": -8.1, "upper_mark_eV": -0.1}, "Pb 6p": {"electrons_per_atom": 0.9, "centre_eV": -3.65, "lower_mark_eV": -4.7, "upper_mark_eV": -1.7}, "U 6d": {"electrons_per_atom": 1.7, "centre_eV": -3.52, "lower_mark_eV": -4.3, "upper_mark_eV": -2.3}, "U 5f": {"electrons_per_atom": 2.5, "centre_eV": -2.32, "lower_mark_eV": -3.3, "upper_mark_eV": -0.6}, "O 2p": {"electrons_per_atom": 4.6, "centre_eV": -2.5, "lower_mark_eV": -4.0, "upper_mark_eV": -0.9}}, "shares_within_0.3_eV_of_the_valence_band_top_percent": {"O 2p": 39, "U 5f": 30, "Pb 6s": 20, "U 6d": 2, "the rest": 9}, "shares_within_0.3_eV_of_the_conduction_band_bottom_percent": {"U 5f": 99}, "shares_of_the_highest_filled_state_percent": {"U 5f": 42, "O 2p": 31, "Pb 6s": 17, "U 6d": 3, "the rest": 7}, "shares_of_the_lowest_empty_state_percent": {"U 5f": 100}}, "ground_state": {"method": "r²SCAN", "program": "our DFT code", "energy_above_hull_meV_per_atom": 3, "magnetic_order": "none"}, "notes_on_the_results": {"notes": ["The highest energy at which K 3p holds most of the states is −12.54 eV, and the next band begins 4.90 eV above that."]}, "run_times": {"this_property": ["Our DFT code, r²SCAN single point with density of states (20 atoms, 4×4×4 k-mesh, 9×9×9 k-mesh for the density of states): 20 s on 16 vCPUs (Intel Xeon)."]}}